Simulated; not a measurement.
{"property": "capture of carriers at a defect's level", "host": "In₀.₅Ga₀.₅As, with In and Ga in alternate (001) planes (the real alloy is mostly random)", "formula": "InGaAs2", "space_group": "P-4m2", "defect": "Ir on a site of Ga", "symbol": "Ir_Ga", "level": "(+2/+1)", "series": ["Capture at the levels of Ir_Ga in In₀.₅Ga₀.₅As, with In and Ga in alternate (001) planes (the real alloy is mostly random)", "Capture at the (+2/+1) level of Ir_Ga in In₀.₅Ga₀.₅As, with In and Ga in alternate (001) planes (the real alloy is mostly random), alone and with a neighbouring defect", "Capture at the (+2/+1) level of defects on a site of Ga in In₀.₅Ga₀.₅As, with In and Ga in alternate (001) planes (the real alloy is mostly random)", "Capture at the (+2/+1) level of Ir on a cation's site, in several hosts"], "method": "Every value is calculated by DFT, and not measured, in our plane-wave PAW DFT code. Each is under its method's name: the screened hybrid HSE06; DD-r²SCAN, which is r²SCAN with a share of 1/ε∞ = 0.086 of unscreened exact exchange; the middle-range hybrid HISS; or plain r²SCAN, whose gap is too narrow. The cell has 216 sites, on r²SCAN's lattice, with one mean-value k-point and smooth cutoffs centred on 330 eV (HSE06 and HISS) and 570 eV (DD-r²SCAN and r²SCAN). The defect's runs and the band edges take large frozen cores for As. Each charge's start came from a search of many sites, shapes and spins in r²SCAN and HSE06. HSE06 relaxed those starts. To find two states that a downhill path joins, one charge's structure is then given the other charge and relaxed. Each method relaxed both states at those spins, and followed each along the line through the minima, with closed shells kept unpolarised. Lower electronic states were searched for at both minima's structures, and not at the other points. The points take a looser SCF tolerance than the default, which moved a test's energy by under 0.2 meV. Where the carrier leaves its orbital on the defect, the difference of the two curves is extended as a straight line. Levels have Kumagai and Oba's correction (Phys. Rev. B 89, 195205), and count from that method's own band edges. The ions beyond the cell are added, as a second vibration that a point charge displaces, to the relaxation energies, Huang–Rhys factors, light, barriers and cross-sections. Cross-sections follow Alkauskas, Yan and Van de Walle (Phys. Rev. B 90, 075202), on each method's anharmonic curves. All take HSE06's electron–phonon coupling with the bands within 26 meV of the edge, uncorrected for the cell's charge, and a point charge's Sommerfeld factor at HSE06's harmonic mean mass. That analysis is by our own code. There is no spin–orbit coupling, dispersion term, vibrational entropy or narrowing of the gap by vibrations.", "lab_check": {"result": "This kind missed most of the marks that were set before it was compared with measurements. Only its levels passed. The figures are HSE06's, mostly for Si, Ge and GaN, and no gate oxide or silicon nitride was checked.", "levels": "Passed in HSE06 and DD-r²SCAN, and missed in the other two. 55 of 57 were found, and missed by 0.13 eV on average (10% of the gap), and by up to 0.67. DD-r²SCAN's missed by 0.13, HISS's by 0.18 and r²SCAN's by 0.28. Differences within a host missed by 0.14 eV, which is 90% of their mean size, though those over 0.2 eV had the right sign in 93% of pairs. The only three in oxides (Ga₂O₃ and ZnO) were all about 0.4 eV too shallow (34 to 71% of their depth). HSE06's gaps of GaN and AlN are 8% too narrow, and the other hybrids' 5 to 16% too wide. Oxides' gaps may be further off.", "relaxation_energies": "Missed. 20 were too large by 0.17 eV on average (53% of the measured mean), as an offset and not a factor, and the other hybrids' were larger still. In GaN about 0.07 eV of that comes from how the measured ones are defined. Changes within a host were good to 28%, and those over 0.1 eV had the right sign in 96% of pairs. Ten phonon energies were 37% too low, largely as they leave out the ions beyond the cell.", "light": "Missed. All 16 energies were too low, by 0.45 eV on average (17%; DD-r²SCAN's missed by 12% and HISS's by 11%) and by up to 1.3 in ZnO, though changes over 0.2 eV within a host all had the right sign. Ten widths in GaN were within 11% on average, but their order was unreliable.", "cross_sections": "Missed badly. 30 of 44 got a value. The 16 that release under three times their relaxation energy were off by a median factor of 10, and by up to 10⁵. The other 14 were off by a median factor of about 6,000, and by up to 10¹⁰ or more, nearly all too low, as were all 7 at attractive centres.", "barriers": "Missed. The cross-sections' own had a value for only 11, which missed by 0.02 eV on average, or as much as their size. Of the 16 classical barriers on the curves, 8 were under 0.1 eV, and the rest were 0.12 to 2.3 eV. So a high barrier or a small cross-section here doesn't show that the real capture is slow."}, "known_error": "A random sample, of 69 levels of 25 defects, was repeated in HSE06 in a cell about twice as large, at one k-point. In gaps over 2 eV the levels moved by 0.3% of the gap on average, the relaxation energies by 1.5% of their mean and the barriers by 5% of theirs. In narrower gaps those were 1.3%, 7% and 27%, the last mostly in a few cases. Cross-sections typically moved under twofold, but at worst by over 10⁵ (in Ge). By the later, fuller set of those repeats, about one in nine distances between the minima, and one in seven Huang–Rhys factors, moved by 10% or more. Searching 26 crossings in all coordinates changed their barriers by about 20% of their mean, and lowered 5 by over 0.1 eV. In a small cell, VASP's HSE06 repeated 172 sums of the two relaxation energies to 0.3% of their mean in the wider gaps, and to 0.5% in the narrower. In one more it ended in another electronic state, and was 55% higher. A barrier that rests on an extended curve is rough. Searching 47 defects again, with three times the random moves, found a state that was over 0.1 eV lower at 5 of their 154 stable charges (3%), all in oxides.", "definitions": "Q is the mass-weighted distance along the straight line from the higher charge's minimum (x = 0) to the lower's (x = 1). A charge's relaxation energy is its energy at the other's structure above its own minimum. Its phonon energy is from the cell's curvature along Q about that minimum, and its Huang–Rhys factor counts the phonons in its relaxation. A barrier on the curves is the least classical energy at which the two states meet, with the carrier at its band's edge. Tunnelling or a crossing off the line can make a real activation energy far lower, and a repulsive centre's field adds to it. Marcus's is (released − λ)²/4λ, for the mean relaxation energy λ, where the two are within twofold. A capture is inverted if it releases more than the final charge's relaxation energy. Light's energies are vertical ones, between the level and that band's edge. They're given where they lie in the gap and both charges keep the carrier on the defect, and don't show that it glows. A width is at half height, for a Gaussian. It takes one vibration along the line for all those in the cell, and so is narrower than they would give wherever soft and stiff ones both take part. A cross-section is for direct capture by many phonons alone, into one final structure, and is the coefficient over √(3kT/m), with the density-of-states mass. It leaves out capture through excited or hydrogen-like states, other vibrations, Auger capture and light, so a real one can be far larger. The carrier is taken to be in its band, though many oxides trap holes by themselves. A host's atom between the sites, with an empty site beside it, has sometimes just swung aside by about 1 Å, with its bonds whole. A small v is a vacancy.", "notes_with_values_in_HSE06_unless_they_name_another_method": ["Some of these results are doubtful; see the notes after them."], "band_gap_eV": {"HSE06": 0.63, "DD-r²SCAN": 0.65, "HISS": 0.95, "r²SCAN": 0.3}, "level_above_valence_band_eV": {"HSE06": 0.04, "DD-r²SCAN": 0.08, "HISS": 0.05, "r²SCAN": -0.03}, "distance_between_the_minima_u½Å": {"HSE06": 3.03, "DD-r²SCAN": 2.78, "HISS": 2.99, "r²SCAN": 2.63}, "longest_move_of_an_atom_Å": {"HSE06": 0.12, "DD-r²SCAN": 0.11, "HISS": 0.12, "r²SCAN": 0.1}, "part_of_each_relaxation_energy_from_ions_beyond_the_cell_eV": 0.02, "states": [{"charge": 2, "net_spin_μB": 0, "structure_in_HSE06": "One Ir lies on a 4-fold site of Ga, with 4 As at 2.37 Å.", "relaxation_energy_eV": {"HSE06": 0.15, "DD-r²SCAN": 0.14, "HISS": 0.18, "r²SCAN": 0.11}, "phonon_energy_meV": {"HSE06": 11, "DD-r²SCAN": 11, "HISS": 12, "r²SCAN": 11}, "Huang_Rhys_factor": {"HSE06": 13.0, "DD-r²SCAN": 11.0, "HISS": 14.0, "r²SCAN": 9.4}}, {"charge": 1, "net_spin_μB": 1, "structure_in_HSE06": "One Ir lies on a 4-fold site of Ga, with 4 As at 2.39 to 2.40 Å.", "relaxation_energy_eV": {"HSE06": 0.16, "DD-r²SCAN": 0.14, "HISS": 0.19, "r²SCAN": 0.12}, "phonon_energy_meV": {"HSE06": 12, "DD-r²SCAN": 12, "HISS": 13, "r²SCAN": 11}, "Huang_Rhys_factor": {"HSE06": 13.0, "DD-r²SCAN": 11.0, "HISS": 14.0, "r²SCAN": 9.6}}], "electron_capture": {"reaction": "Ir_Ga(+2) + e⁻ → Ir_Ga(+1)", "centre": "attractive", "energy_released_eV": {"HSE06": 0.59, "DD-r²SCAN": 0.57, "HISS": 0.9, "r²SCAN": 0.33}, "barrier_rests_on_an_extended_curve_in": "HSE06, DD-r²SCAN, HISS and r²SCAN", "barrier_on_the_curves_eV": {"HSE06": 0.29, "DD-r²SCAN": 0.32, "HISS": 0.67, "r²SCAN": 0.09}, "Marcus's_barrier_eV": {"HSE06": 0.3, "DD-r²SCAN": 0.33, "HISS": 0.71, "r²SCAN": 0.09}, "emitted_light_eV": {"HSE06": 0.43, "DD-r²SCAN": 0.43, "HISS": 0.71, "r²SCAN": 0.21}, "its_width_at_0_K_eV": {"HSE06": 0.11, "DD-r²SCAN": 0.11, "HISS": 0.12, "r²SCAN": 0.1}, "doubts_on_the_cross_section": "In HSE06 the capture releases over three times its relaxation energy, where one vibration gives far too little, and other routes usually take over. An attractive centre often captures much faster through its hydrogen-like states.", "direct_multiphonon_cross_section_at_300_K_cm²": {"HSE06": 1e-20, "DD-r²SCAN": 4.4e-21, "HISS": "under 1e-24", "r²SCAN": 5.5e-18}, "in_HSE06": {"coupling_eV_per_u½Å": 0.0006, "coupling_taken_at": "Ir_Ga(+1)", "Sommerfeld_factor_at_300_K": 4.6, "coefficient_at_300_K_cm³_per_s": 6.2e-13, "cross_section_cm²": {"150 K": 6.9e-23, "450 K": 1.1e-19}, "its_activation_energy_near_300_K_eV": 0.17}}, "hole_capture": {"reaction": "Ir_Ga(+1) + h⁺ → Ir_Ga(+2)", "centre": "repulsive", "energy_released_eV": {"HSE06": 0.04, "DD-r²SCAN": 0.08, "HISS": 0.05, "r²SCAN": -0.03}, "barrier_on_the_curves_eV": {"HSE06": 0.02, "DD-r²SCAN": 0.01, "HISS": 0.03, "r²SCAN": 0.05}, "Marcus's_barrier_eV": {"HSE06": 0.02, "DD-r²SCAN": 0.01, "HISS": 0.03, "r²SCAN": 0.05}, "absorbed_light_that_frees_the_carrier_eV": {"HSE06": 0.2, "DD-r²SCAN": 0.22, "HISS": 0.23, "r²SCAN": 0.09}, "direct_multiphonon_cross_section_at_300_K_cm²": {"HSE06": 1.7e-15, "DD-r²SCAN": 3.8e-15, "HISS": 1.2e-15, "r²SCAN": 2.1e-16}, "its_range_among_the_hybrids_in_decades": 0.5, "in_HSE06": {"coupling_eV_per_u½Å": 0.018, "coupling_taken_at": "Ir_Ga(+2)", "Sommerfeld_factor_at_300_K": 0.19, "coefficient_at_300_K_cm³_per_s": 3e-08, "cross_section_cm²": {"150 K": 9e-16, "450 K": 2e-15}, "its_activation_energy_near_300_K_eV": 0.01}}, "agreement_between_methods": {"the_level_lies": {"in the gap's lower half": "HSE06, DD-r²SCAN and HISS", "outside the gap": "r²SCAN"}, "the_lower_barrier_on_the_curves_is": {"the hole's": "HSE06, DD-r²SCAN and HISS", "neither, within 0.05 eV or both too high": "r²SCAN"}, "the_electron's_capture_is": {"inverted": "HSE06, DD-r²SCAN, HISS and r²SCAN"}, "the_hole's_capture_is": {"not inverted": "HSE06, DD-r²SCAN, HISS and r²SCAN"}, "range_of_λ_among_the_hybrids_as_percent_of_its_mean": 26}, "atoms_in_HSE06": {"orbital_that_takes_the_carrier": "By Löwdin's projections at x = 0.5 and one k-point, which can make like atoms differ, it has 26% on Ir1 (mostly d), 16% on As1 (mostly p) and 10% on As4 (mostly p), and 10% on the half of the atoms that is furthest from the defect.", "bonds_and_near_distances_that_change_most_Å_from_+2_to_+1": ["Ga2–As1 2.572 → 2.500", "As4–Ga1 2.565 → 2.500", "In2–As2 2.691 → 2.661", "In1–As3 2.691 → 2.661", "As1–In4 2.697 → 2.670", "In3–As1 2.697 → 2.670"], "columns": "atom | place at x = 0, in Å from the defect's middle | move to x = 1, in Å | moments at x = 0 and 1, in μB | Bader charges likewise", "nearest_atoms": ["Ir1 | 0.00 0.00 0.00 | 0.00 0.01 0.10 | 0.00 0.40 | -0.31 -0.28", "As1 | 0.00 1.98 1.30 | 0.00 0.11 -0.02 | 0.00 0.10 | -0.43 -0.55", "As2 | -2.00 0.02 -1.27 | 0.04 -0.01 0.01 | 0.00 0.03 | -0.45 -0.45", "As3 | 2.00 0.02 -1.27 | -0.04 -0.01 0.01 | 0.00 0.03 | -0.45 -0.45", "As4 | 0.00 -1.97 1.32 | 0.00 -0.10 -0.06 | 0.00 0.07 | -0.45 -0.51", "Ga1 | 0.00 -4.15 -0.03 | 0.00 -0.07 0.01 | 0.00 0.03 | 0.80 0.81", "In1 | 2.06 -2.08 -2.95 | -0.01 0.01 0.03 | 0.00 0.02 | 0.82 0.82", "In2 | -2.06 -2.08 -2.95 | 0.01 0.01 0.03 | 0.00 0.02 | 0.82 0.82", "Ga2 | 0.00 4.18 -0.04 | 0.00 0.07 0.04 | 0.00 0.03 | 0.80 0.81", "In3 | 2.10 2.07 2.99 | -0.03 0.03 -0.02 | 0.00 0.00 | 0.82 0.82", "In4 | -2.10 2.07 2.99 | 0.03 0.03 -0.02 | 0.00 0.00 | 0.82 0.82"]}, "curves_in_HSE06": {"columns": "x | Q in u½Å | the cell's energy in eV above its own minimum, of Ir_Ga(+2) | of Ir_Ga(+1). Brackets mark a point that the curve leaves out, as one charge's electrons are changing their state there or before it, and a dash one that wasn't obtained.", "points": ["-4.43 | -13.41 | 2.574 | –", "-3.22 | -9.74 | 1.391 | –", "-2.10 | -6.36 | 0.599 | –", "-1.02 | -3.09 | 0.141 | (0.360)", "0.00 | 0.00 | 0.000 | 0.140", "0.25 | 0.76 | 0.008 | 0.080", "0.50 | 1.51 | 0.034 | 0.036", "0.75 | 2.27 | 0.075 | 0.009", "1.00 | 3.03 | 0.133 | 0.000", "1.99 | 6.01 | (0.506) | 0.148", "2.97 | 9.00 | (1.039) | 0.608", "3.98 | 12.06 | – | 1.270", "5.48 | 16.57 | – | 2.912"]}, "host_crystal": {"primitive_cell_Å": ["4.1530 0.0000 0.0000", "0.0000 4.1530 0.0000", "0.0000 0.0000 5.9224"], "supercell_matrix": [[3, -3, 0], [3, 3, 0], [0, 0, 3]], "nearest_image_Å": 17.6, "means_over_directions_in_HSE06": {"optical_permittivity": 11.64, "static_permittivity": 14.2, "mean_longitudinal_optical_phonon_meV": 32}, "masses_of_one_band_and_valley_in_HSE06": {"electron": {"density_of_states": 0.037, "harmonic_mean": 0.037}, "hole": {"density_of_states": 0.45, "harmonic_mean": 0.088}}}, "notes_on_the_results": {"notes_with_values_in_HSE06_unless_they_name_another_method": ["In r²SCAN the level lies outside the gap, so one of the two charges would give up its carrier to a band.", "In this host bonds that should be equal can come out slightly unequal. "]}, "run_times": ["HSE06 relaxation and search for lower electronic states in our DFT code, 3 runs (216 atoms): 39 to 42 s each on one H100.", "HSE06 in our DFT code: both charges' relaxations, the points of both curves, and the searches for lower electronic states (216 atoms): 338 s on one H100.", "HSE06 relaxation of the perfect supercell, and band edges in the primitive cell, in our DFT code (216 atoms): 15 s on one H200.", "HSE06 electron–phonon couplings with the band edges in our DFT code (216 atoms): 245 s on one H100.", "DD-r²SCAN in our DFT code: both charges' relaxations, the points of both curves, and the searches for lower electronic states (216 atoms): 747 s on one H100.", "DD-r²SCAN relaxation of the perfect supercell, and band edges in the primitive cell, in our DFT code (216 atoms): 26 s on one H200.", "HISS in our DFT code: both charges' relaxations, the points of both curves, and the searches for lower electronic states (216 atoms): 412 s on one H100.", "HISS relaxation of the perfect supercell, and band edges in the primitive cell, in our DFT code (216 atoms): 28 s on one H200.", "r²SCAN in our DFT code: both charges' relaxations, the points of both curves, and the searches for lower electronic states (216 atoms): 5,427 s on 32 vCPUs (Intel Xeon).", "r²SCAN relaxation of the perfect supercell, and band edges in the primitive cell, in our DFT code (216 atoms): 72 s on 32 vCPUs (AMD EPYC)."]}